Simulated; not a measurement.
{"formula": "La2PdAg3Sn4", "space_group": "P-4m2", "property": "orbital make-up of the electronic states", "method": {"name": "r²SCAN, with Löwdin's projections of the states", "program": "our DFT code", "known_error": "In our tests on 61 crystals, our DFT code and VASP agreed within 0.05 eV on a centre and 1 point on a share nine times in ten, but another choice of orbitals often changes a share by 10 to 60% of itself, and typically moves a centre by 0.1 eV, or by 0.3 for an early metal's d and 0.7 for a metal's p."}, "notes": ["Our DFT code projects the states on free atoms' orbitals, made orthogonal by Löwdin's method, and our own script averages over energy, so counts and shares are approximate.", "A shell's centre is the mean energy of the middle 80% of its filled states, over all its element's atoms, and its marks are the means around their 10% and 90% points. Its count includes its share of the bonds, so a formally empty shell has one too.", "Energies are from the Fermi level, and states are counted down to −12 eV, or −17 for La 5d, Sn 5s and Sn 5p. A shell may have gaps between its marks, so its centre is a mean and needn't be a level. Weight in a distant band can pull a mark far out, and the centre too.", "Densities of states are of both spins, and are converged to about 5%, except beside narrow peaks and in dips. Those at the Fermi level are averaged over about 0.1 eV, so beside a steep edge they take in its tail.", "The rest of the states lies in shells that aren't named, such as most elements' outer s, or in no orbital, as between the atoms. Most metals' empty p shells aren't projected on, so their neighbours' counts and shares take in part of that weight.", "The d shell of La is wide enough to take in part of the neighbours' states, so its weight in the filled states and at the Fermi level can be too high.", "The f shell of La is empty in the free atom, so its count is mixed in from other states, and its weight in the filled states and at the Fermi level depends much on the projection.", "These states are calculated without spin–orbit coupling, which would split Sn 5p."], "values": {"filled_shells": {"La 5d": {"electrons_per_atom": 2.1, "centre_eV": -2.03, "lower_mark_eV": -6.6, "upper_mark_eV": -0.3}, "La 4f": {"electrons_per_atom": 0.1, "centre_eV": -1.45, "lower_mark_eV": -4.8, "upper_mark_eV": -0.1}, "Pd 4d": {"electrons_per_atom": 9.3, "centre_eV": -2.98, "lower_mark_eV": -4.0, "upper_mark_eV": -1.6}, "Ag 4d": {"electrons_per_atom": 9.7, "centre_eV": -5.45, "lower_mark_eV": -6.1, "upper_mark_eV": -4.4}, "Sn 5s": {"electrons_per_atom": 1.5, "centre_eV": -7.53, "lower_mark_eV": -9.5, "upper_mark_eV": -2.5}, "Sn 5p": {"electrons_per_atom": 2.9, "centre_eV": -2.77, "lower_mark_eV": -6.1, "upper_mark_eV": -0.6}}, "states_at_the_fermi_level_per_eV_per_atom": 0.43, "mean_states_per_eV_per_atom_in_ranges_from_the_fermi_level": {"−1.5 to 0 eV": 0.54, "−0.3 to 0 eV": 0.47, "0 to 0.3 eV": 0.42, "0 to 1.5 eV": 0.44}, "shares_at_the_fermi_level_percent": {"Sn 5p": 38, "La 5d": 32, "Pd 4d": 7, "Sn 5s": 6, "Ag 4d": 5, "La 4f": 5, "the rest": 7}, "states_at_the_fermi_level_per_eV_per_atom_of_its_element": {"La 5d": 0.7, "La 4f": 0.11, "Pd 4d": 0.3, "Ag 4d": 0.072, "Sn 5s": 0.06, "Sn 5p": 0.41}}, "structure": {"cell": {"a": 4.628, "c": 11.306}, "sites": [["La", "2g", 0, 0.5, 0.2363], ["Pd", "1a", 0, 0, 0], ["Ag", "1b", 0.5, 0.5, 0], ["Ag", "2g", 0, 0.5, 0.6404], ["Sn", "1c", 0.5, 0.5, 0.5], ["Sn", "1d", 0, 0, 0.5], ["Sn", "2g", 0, 0.5, 0.8755]], "relaxed_in": "r²SCAN", "starting_structure": "a calculated one from the Alexandria database"}, "ground_state": {"method": "r²SCAN", "program": "our DFT code", "energy_above_hull_meV_per_atom": 60, "magnetic_order": "none"}, "notes_on_the_results": {"notes": ["Within 1.5 eV of the Fermi level the density of states, per eV and atom and averaged over about 0.1 eV, is highest (2.03) at the upper end of that range. Within 1.5 eV of the Fermi level it is lowest (0.15) at +0.75 eV."]}, "run_times": {"this_property": ["Our DFT code, r²SCAN single point with density of states (10 atoms, 256 k-points, 1,176-point k-mesh for the density of states): 61 s on 16 vCPUs (Intel Xeon)."]}}